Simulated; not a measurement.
{"title": "On bare anatase TiO₂(101), HfCl₄ converts the oxide: one Ti atom leaves with Cl ligands, and the rest of the reagent stays", "sort": "conversion", "process": "A model of a step in thermal atomic layer etching. Materials and reagents are varied systematically, so this pair needn't be a known or workable etch.", "surface": "bare anatase TiO₂(101). The reacting atom is one of the top Ti atoms, chosen for its low coordination. It starts with 5 O as neighbours.", "notation": "Each energy is that of its equation's right side less the left, so it's negative where energy is released. What isn't in square brackets is a gas.", "series": [{"series": "On oxides, HfCl₄ converts the oxide: a metal atom leaves with Cl ligands, and the rest of the reagent stays", "what_changes": "the surface", "here": "bare anatase TiO₂(101)"}, {"series": "On bare anatase TiO₂(101), a reagent converts the oxide: one Ti atom leaves with Cl ligands, and the rest of the reagent stays", "what_changes": "the reagent", "here": "HfCl₄"}, {"series": "On bare anatase TiO₂(101), MCl₄ converts the oxide: one Ti atom leaves with Cl ligands, and the rest of the reagent stays", "what_changes": "the central atom M", "here": "Hf"}], "method": {"slab": "The slab was cut from the bulk crystal, with 4 corrugated layers, of which the lowest is held. Its back is bare and relaxed. For this record DFT relaxed all but the 48 held atoms of the slab's 192 (Ti₆₄O₁₂₈), in a periodic cell of 12.73 by 12.73 Å at 107° (1.55 nm²) that is 32.5 Å high.", "dft": "Plane-wave PAW DFT in our DFT code, with a cutoff of 570 eV (around which the plane waves fade out), the Γ point alone, Gaussian smearing of 0.02 eV and a dipole correction. Each gas is one molecule in a box, at the same cutoff. Structures were converged on r²SCAN+rVV10's own forces, to 0.03 eV/Å unless a doubt says otherwise, by our optimiser, in which a learned potential only chooses the next point. Each energy is then a single point with a search for lower electronic states, magnetic ones included. The values in HSE06-D3(BJ), rev-vdW-DF2, RPBE and ωB97M-V are such single points on r²SCAN+rVV10's structures, and not those methods' own minima or saddles. RPBE has no dispersion term, so can put a state that dispersion binds, as it does a large adsorbed molecule, far too high.", "search": "Each changed surface was searched with the potential PET-MAD-S 1.6, learned from r²SCAN without spin, with D3(BJ) added, in 432 relaxations from random starts, short hot dynamics, ligands placed anew and hops of anions. Only forms in which every ligand is whole and bonded to some metal atom or the new centre, and no other metal atom has moved by over 1.6 Å, were counted. Those counts include a deeper search, from new starts and with more moves of anions, for the surface with 1 Hf in place of its Ti atom. Molecules' shapes and spins were searched with the learned potential OrbMol-v2. DFT relaxed the lowest one or few of each, and its own lowest is given. A lower form may exist."}, "known_errors": ["This sort of step hasn't been checked against measurements on surfaces.", "A search with twice the effort and another seed led DFT to a form of one of the changed surfaces over 0.1 eV lower in 11 of 46 repeated cases (by up to 1.33 eV). Those repeats were made without any deeper search. On halides, slabs with 1.5 to 2.1 times the atoms changed 12 cases' energies by 0.076 eV on average (2.1% of their mean size), and by at most 0.22. VASP, on the same structures and where it found the same total moments, changed 26 cases' energies by 0.035 eV on average (1.3% of their mean size), and by at most 0.18. A finer k-mesh changed 24 cases' energies by 0.007 eV on average (0.2% of their mean size), and by at most 0.08.", "With two or more ligands on the atom, one search alone can miss a far lower form. ", "Molecules and crystals passed our check of the changes between like cases, against measured or tabulated enthalpies, which include the vibrations that these energies lack. r²SCAN+rVV10's mean errors, with their shares of the enthalpies' mean size, were 0.17 eV (5%) for 19 sublimations of halides, 0.10 eV (9%) for 13 gaseous dimers and adducts, 0.31 eV (33%) for 9 gas reactions that each exchange two to four F for Cl (half of it from InF₃ alone) and 0.33 eV (35%) for 4 reactions that form gaseous acetylacetonates. In the first two groups its values mostly lie above the enthalpies. On r²SCAN+rVV10's structures the four shares were 4, 8, 50 and 52% in HSE06-D3(BJ); 11, 10, 39 and 46% in rev-vdW-DF2; 43, 42, 41 and 53% in RPBE; 4, 5, 35 and 24% in ωB97M-V.", "Energies are electronic ones, extrapolated to no smearing, with no zero-point, thermal or entropy terms and no spin–orbit coupling. They hold for this slab and coverage, and the slab's size wasn't varied for this case.", "These are differences between minima. No barrier was calculated, nor any decomposition of the ligands, and each gas is the one written molecule, though some would condense or form larger ones.", "A conversion counts from the free reagent and the bare surface, so it includes the binding of all that stays. The merely adsorbed reagent may lie far lower, so a negative value doesn't show that the oxide is etched."], "values": [{"quantity": "energy of the conversion", "definition": "[the starting surface] + HfCl₄ → [the surface with 1 Hf in place of its Ti atom] + TiCl₄", "eV": {"r²SCAN+rVV10": 0.09, "HSE06-D3(BJ)": 0.17, "rev-vdW-DF2": 0.11, "RPBE": 0.3, "ωB97M-V": 0.16}, "agreement": "The 4 methods with dispersion agree on the sign, and span 0.08 eV. RPBE, without dispersion, has the same sign as r²SCAN+rVV10."}], "states": {"about": "All of these are r²SCAN+rVV10's, unless a key names another method. An atom's number is its place in the cell, and a bonded neighbour is any atom within about 1.3 times the sum of the covalent radii. A slab's gap and edges are those of the whole thin slab at its k-points, surface states and underside included, so they aren't the material's own. Where a molecule has no bound empty level, its LUMO is a state of its box. The dipole is the whole cell's, and is positive where its positive end is on top. Numbers differ from state to state. Positions are those of the reacting atom, its ligands and their bonded neighbours, or of the atoms around a vacancy, with the vacuum along +z.", "each": [{"state": "the starting surface", "formula": "Ti₆₄O₁₂₈", "bonded_neighbours_Å": {"Ti181": "O149 1.77, O189 1.82, O173 1.97, O175 1.97, O164 2.03"}, "bonds_that_tie_it_to_the_surface_Å": {"Ti181": [1.77, 1.82, 1.97, 1.97, 2.03]}, "bader_charges_e": {"Ti181": 2.29}, "gap_eV": {"r²SCAN+rVV10": 2.84, "HSE06-D3(BJ)": 3.98}, "band_edges_from_the_vacuum_eV": {"r²SCAN+rVV10": {"highest_filled": -7.83, "lowest_empty": -4.99}, "HSE06-D3(BJ)": {"highest_filled": -8.55, "lowest_empty": -4.58}}, "dipole_e_Å": 0.01, "positions_Å": "O149 4.03 8.75 16.42; O164 6.37 7.03 17.39; O173 4.08 6.37 18.14; O175 6.32 9.41 18.14; Ti181 4.79 8.19 17.92; O189 3.51 9.14 18.80"}, {"state": "HfCl₄", "formula": "HfCl₄", "bonded_neighbours_Å": {"Hf1": "Cl5 2.30, Cl4 2.30, Cl2 2.30, Cl3 2.30"}, "bader_charges_e": {"Hf1": 2.39, "Cl5": -0.6}}, {"state": "the surface with 1 Hf in place of its Ti atom", "formula": "HfTi₆₃O₁₂₈", "bonded_neighbours_Å": {"Hf192": "O149 1.92, O188 1.98, O173 2.05, O175 2.05, O164 2.12"}, "bonds_that_tie_it_to_the_surface_Å": {"Hf192": [1.92, 1.98, 2.05, 2.05, 2.12]}, "bader_charges_e": {"Hf192": 2.65}, "gap_eV": {"r²SCAN+rVV10": 2.85, "HSE06-D3(BJ)": 3.99}, "band_edges_from_the_vacuum_eV": {"r²SCAN+rVV10": {"highest_filled": -7.72, "lowest_empty": -4.87}, "HSE06-D3(BJ)": {"highest_filled": -8.45, "lowest_empty": -4.46}}, "dipole_e_Å": 0.09, "positions_Å": "O149 3.97 8.79 16.46; O164 6.41 7.00 17.40; O173 4.09 6.27 18.26; O175 6.41 9.43 18.26; O188 3.34 9.26 18.89; Hf192 4.79 8.19 18.08"}, {"state": "TiCl₄", "formula": "TiCl₄", "bonded_neighbours_Å": {"Ti1": "Cl3 2.17, Cl4 2.17, Cl5 2.17, Cl2 2.17"}, "bader_charges_e": {"Ti1": 2.03, "Cl2": -0.51, "Cl3": -0.51, "Cl4": -0.51, "Cl5": -0.51}, "homo_lumo_gap_eV": {"r²SCAN+rVV10": 4.08, "HSE06-D3(BJ)": 5.12}, "positions_Å": "Ti1 8.07 8.01 7.99; Cl2 9.58 6.68 7.18; Cl3 6.42 6.84 8.79; Cl4 8.94 9.21 9.58; Cl5 7.33 9.32 6.42"}]}, "run_times": ["r²SCAN+rVV10 relaxation in our DFT code, with the learned potential PET-MAD choosing the steps, 2 runs (192 atoms): 134 to 177 s each on 16 vCPUs (AMD EPYC, Intel Xeon).", "r²SCAN+rVV10 single point in our DFT code, with a search for lower electronic states, 2 runs (192 atoms): 296 to 612 s each on 16 vCPUs (AMD EPYC, Intel Xeon).", "search for low forms with the learned potential PET-MAD and D3(BJ), 4 runs (192 to 195 atoms): 3,015 to 7,698 s each on 16 vCPUs (AMD EPYC).", "search for low forms with the learned potential PET-MAD and D3(BJ) (192 atoms): 4,160 s on 32 vCPUs (AMD EPYC).", "rev-vdW-DF2 single point in our DFT code, with a search for lower electronic states, 2 runs (192 atoms): 187 to 201 s each on 16 vCPUs (AMD EPYC, Intel Xeon).", "RPBE single point in our DFT code, with a search for lower electronic states, 2 runs (192 atoms): 99 to 111 s each on 16 vCPUs (AMD EPYC, Intel Xeon).", "HSE06-D3(BJ) single point in our DFT code, with a search for lower electronic states (192 atoms): 30 s on one H200.", "ωB97M-V single point in our DFT code, with a search for lower electronic states (192 atoms): 55 s on one H200.", "search for a molecule's low forms with the learned potential OrbMol-v2, 2 runs (5 atoms): 9 to 16 s each on 8 vCPUs (AMD EPYC, Intel Xeon).", "r²SCAN+rVV10 relaxation of a molecule in our DFT code, with the learned potential OrbMol-v2 choosing the steps, 2 runs (5 atoms): 15 to 17 s each on 16 vCPUs (AMD EPYC).", "r²SCAN+rVV10 single point of a molecule in our DFT code, with a search for lower electronic states, 2 runs (5 atoms): 41 to 44 s each on 8 vCPUs (AMD EPYC).", "rev-vdW-DF2 single point of a molecule in our DFT code, with a search for lower electronic states, 2 runs (5 atoms): 23 to 27 s each on 8 vCPUs (AMD EPYC).", "RPBE single point of a molecule in our DFT code, with a search for lower electronic states, 2 runs (5 atoms): 11 to 12 s each on 8 vCPUs (AMD EPYC).", "HSE06-D3(BJ) single point of a molecule in our DFT code, with a search for lower electronic states, 2 runs (5 atoms): 10 to 12 s each on one H100.", "ωB97M-V single point of a molecule in our DFT code, with a search for lower electronic states, 2 runs (5 atoms): 16 s each on one H200.", "HSE06-D3(BJ) single point in our DFT code, with a search for lower electronic states (192 atoms): 1,531 s on 16 vCPUs (Intel Xeon).", "a run of our DFT code that needed more memory (192 atoms): 1,187 s on 16 vCPUs (AMD EPYC).", "ωB97M-V single point in our DFT code, with a search for lower electronic states (192 atoms): 73 s on one H100."]}